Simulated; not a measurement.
{"film": "amorphous In–Ga–Zn oxide (In:Ga:Zn = 1:1:4)", "defect": "none", "method": "Plane-wave PAW DFT in VASP 6.6.1, with the potentials In_d, Ga_d_GW, Zn, O and H, at 450 eV, in a periodic amorphous cell of about 72 metal atoms, made self-consistent at the one k-point (¼, ¼, ¼). Each run begins with a rough one in PBEsol, which in a charged cell gives a BRMIX warning, as it starts from neutral atoms. Every run is a single point at a structure that r²SCAN relaxed in our DFT code, in a cell that a learned potential had quenched. The O K edge is the absorption of X-rays by one O's 1s electron, in the dipole approximation, as the mean of three polarisations. The cell is made self-consistent, without spin, with a whole 1s electron or half of one taken from that O and from the cell, in the meta-GGA r²SCAN or LAK. With that density held, the empty levels are found at four special k-points. A line's energy is its level, plus the cost in total energy of the whole hole in the same functional, plus one constant for each method, which puts crystalline ZnO's highest peak at 537.6 eV, the median of seven published spectra, which span 1.1 eV. Lines are Gaussians, 1 eV wide at half height, and there are no vibrations or excitations of a second electron. Everything is for 528 to 548 eV. The edge is where the cross-section first reaches 0.25 Mb, the mean energy is weighted by it, and a peak is a maximum that stands out by 3% of the highest. An initial-state shift is the depth of r²SCAN's 1s level with no hole, less the mean in the perfect cell. The O were drawn at random. In, Ga and Zn count as bonded to O within 2.65, 2.35 and 2.5 Å, and to H within 2.45, 2.2 and 2.25, and H to O within 1.3.", "film's_making": "The film is modelled by 6 cubic, periodic and stoichiometric cells of 156 atoms, with no surface and no hydrogen of their own. A learned potential cooled each from a melt, at 10 K/ps from 1,900 to 700 K, at no pressure. 2 more of this film's cells were dropped for beginning to crystallise. r²SCAN relaxed the cells to zero pressure, though a cube keeps a shear stress of about 1 GPa, and aged them: it put a vacancy (neutral, and +2) or a proton at each O, or a hydride beside each metal atom, relaxed, undid that and relaxed again, and kept any form that was over 0.04 eV lower with no O–O or metal–metal bond. A wider search can still find lower ones. A sputtered or ALD film isn't made so, and its structure may differ.", "known_errors": "At three sites in r²SCAN with a whole hole, a 3×3×3 mesh in place of the four k-points changed the cross-section by 1% on average, and moved the edge and peaks by at most 0.1 eV, though a faint peak can come or go. No larger cell was tried, and no second code has repeated a spectrum.", "lab_check": "Six measured peaks of crystalline β-Ga₂O₃, In₂O₃ and Mg(OH)₂ were compared with our nearest ones. On the scale that we had fixed beforehand, from the highest peaks of ZnO and MgO, r²SCAN's with a whole hole were 1.0 eV off on average, or 30% of the peaks' spacing, which misses our bar of 15%. That matched different peaks of MgO, so after seeing the spectra we set the scale here on ZnO alone. On it the miss is 0.5 eV (15%) with a whole hole in either functional, which is no fresh test. Half a hole does as well on the oxides, but gives no separate first peak in the hydroxide. The heights weren't checked, and we found no measured spectrum of a film like these or of a defect.", "series": "O K edges: perfect cells of amorphous In–Ga–Zn oxide (In:Ga:Zn = 1:1:4)", "cell": {"name": "cell 2", "atoms": "In12 Ga12 Zn48 O84", "side_Å": 12.43, "film's_density_g/cm³": 5.7}, "atoms": [{"O": "atom 117", "neighbours_(and_how_many_O_each_metal_has)": "Zn at 1.91 Å (4 O), Zn at 1.99 Å (4 O), Zn at 2.06 Å (4 O), In at 2.17 Å (6 O)", "initial-state_shift_in_r²SCAN_eV": 0.32, "cross-section_in_Mb_at_every_0.5_eV_from_528_eV": {"r²SCAN, whole hole": "0.00 0.00 0.00 0.00 0.00 0.00 0.01 0.05 0.14 0.33 0.62 0.96 1.21 1.32 1.22 0.98 0.86 0.85 0.89 0.78 0.56 0.41 0.34 0.30 0.31 0.35 0.40 0.44 0.47 0.52 0.55 0.53 0.48 0.40 0.34 0.31 0.34 0.38 0.38 0.37 0.36"}, "peaks_in_eV_(and_Mb)": {"r²SCAN, whole hole": "534.6 (1.32), 536.9 (0.89), 543.0 (0.55)", "r²SCAN, half a hole": "534.6 (1.29), 536.8 (1.32), 543.0 (0.63), 546.1 (0.43)", "LAK, whole hole": "534.4 (1.31), 543.0 (0.52)"}, "edge_eV": {"r²SCAN, whole hole": 532.32, "r²SCAN, half a hole": 532.2, "LAK, whole hole": 532.27}, "mean_energy_eV": {"r²SCAN, whole hole": 538.52, "r²SCAN, half a hole": 538.69, "LAK, whole hole": 538.45}}, {"O": "atom 129", "neighbours_(and_how_many_O_each_metal_has)": "Ga at 1.85 Å (4 O), Zn at 1.90 Å (4 O), Zn at 1.97 Å (4 O)", "initial-state_shift_in_r²SCAN_eV": 0.27, "cross-section_in_Mb_at_every_0.5_eV_from_528_eV": {"r²SCAN, whole hole": "0.00 0.00 0.00 0.00 0.00 0.01 0.03 0.09 0.18 0.35 0.66 1.07 1.42 1.45 1.14 0.85 0.72 0.66 0.64 0.58 0.55 0.56 0.52 0.44 0.35 0.31 0.30 0.32 0.37 0.44 0.49 0.50 0.46 0.40 0.38 0.40 0.41 0.39 0.39 0.41 0.41"}, "peaks_in_eV_(and_Mb)": {"r²SCAN, whole hole": "534.3 (1.49), 543.4 (0.50)", "r²SCAN, half a hole": "534.6 (1.45), 543.2 (0.59)", "LAK, whole hole": "534.2 (1.45), 543.4 (0.49)"}, "edge_eV": {"r²SCAN, whole hole": 532.26, "r²SCAN, half a hole": 532.22, "LAK, whole hole": 532.21}, "mean_energy_eV": {"r²SCAN, whole hole": 538.5, "r²SCAN, half a hole": 538.72, "LAK, whole hole": 538.45}}, {"O": "atom 90", "neighbours_(and_how_many_O_each_metal_has)": "Zn at 1.92 Å (4 O), Zn at 1.97 Å (4 O), Zn at 1.98 Å (4 O), Zn at 1.99 Å (4 O)", "initial-state_shift_in_r²SCAN_eV": 0.04, "cross-section_in_Mb_at_every_0.5_eV_from_528_eV": {"r²SCAN, whole hole": "0.00 0.00 0.00 0.00 0.00 0.00 0.02 0.05 0.13 0.29 0.51 0.69 0.81 0.91 1.07 1.19 1.10 1.01 0.92 0.78 0.68 0.70 0.73 0.63 0.52 0.44 0.39 0.39 0.43 0.48 0.47 0.39 0.34 0.33 0.32 0.33 0.36 0.38 0.38 0.37 0.40"}, "peaks_in_eV_(and_Mb)": {"r²SCAN, whole hole": "535.5 (1.19), 538.8 (0.73), 542.7 (0.49)", "r²SCAN, half a hole": "536.6 (1.23), 538.7 (0.94), 542.3 (0.64)", "LAK, whole hole": "535.4 (1.15), 538.9 (0.70), 542.7 (0.46)"}, "edge_eV": {"r²SCAN, whole hole": 532.41, "r²SCAN, half a hole": 532.21, "LAK, whole hole": 532.31}, "mean_energy_eV": {"r²SCAN, whole hole": 538.7, "r²SCAN, half a hole": 538.98, "LAK, whole hole": 538.64}}, {"O": "atom 142", "neighbours_(and_how_many_O_each_metal_has)": "Zn at 2.01 Å (4 O), In at 2.15 Å (5 O), In at 2.16 Å (6 O), Zn at 2.18 Å (5 O)", "initial-state_shift_in_r²SCAN_eV": -0.37, "cross-section_in_Mb_at_every_0.5_eV_from_528_eV": {"r²SCAN, whole hole": "0.00 0.00 0.00 0.00 0.02 0.07 0.16 0.32 0.55 0.72 0.82 0.84 0.77 0.70 0.70 0.67 0.62 0.64 0.70 0.75 0.77 0.69 0.59 0.58 0.62 0.63 0.57 0.47 0.39 0.35 0.35 0.36 0.37 0.38 0.37 0.33 0.34 0.34 0.31 0.31 0.34"}, "peaks_in_eV_(and_Mb)": {"r²SCAN, whole hole": "533.3 (0.85), 537.8 (0.77), 540.3 (0.63), 544.6 (0.38)", "r²SCAN, half a hole": "533.0 (0.86), 537.7 (0.93), 540.2 (0.81)", "LAK, whole hole": "533.2 (0.83), 537.8 (0.73), 540.2 (0.60), 544.6 (0.38)"}, "edge_eV": {"r²SCAN, whole hole": 531.3, "r²SCAN, half a hole": 531.02, "LAK, whole hole": 531.24}, "mean_energy_eV": {"r²SCAN, whole hole": 538.34, "r²SCAN, half a hole": 538.42, "LAK, whole hole": 538.31}}, {"O": "atom 73", "neighbours_(and_how_many_O_each_metal_has)": "Ga at 1.82 Å (4 O), Zn at 1.92 Å (4 O), In at 2.19 Å (6 O)", "initial-state_shift_in_r²SCAN_eV": -0.09, "cross-section_in_Mb_at_every_0.5_eV_from_528_eV": {"r²SCAN, whole hole": "0.00 0.00 0.00 0.00 0.00 0.01 0.05 0.15 0.31 0.48 0.68 0.84 0.95 1.03 0.92 0.78 0.79 0.81 0.74 0.67 0.68 0.74 0.73 0.57 0.45 0.46 0.49 0.46 0.42 0.42 0.40 0.34 0.29 0.27 0.26 0.26 0.27 0.28 0.32 0.37 0.40"}, "peaks_in_eV_(and_Mb)": {"r²SCAN, whole hole": "534.5 (1.03), 536.3 (0.81), 538.7 (0.75), 541.0 (0.49)", "r²SCAN, half a hole": "534.4 (1.04), 536.6 (1.03), 538.6 (0.95)", "LAK, whole hole": "534.5 (1.03), 536.3 (0.77), 538.8 (0.72), 540.9 (0.47)"}, "edge_eV": {"r²SCAN, whole hole": 531.82, "r²SCAN, half a hole": 531.81, "LAK, whole hole": 531.78}, "mean_energy_eV": {"r²SCAN, whole hole": 538.32, "r²SCAN, half a hole": 538.59, "LAK, whole hole": 538.27}}, {"O": "atom 150", "neighbours_(and_how_many_O_each_metal_has)": "Zn at 1.93 Å (4 O), Zn at 1.94 Å (4 O), Zn at 1.94 Å (4 O), In at 2.16 Å (6 O)", "initial-state_shift_in_r²SCAN_eV": -0.11, "cross-section_in_Mb_at_every_0.5_eV_from_528_eV": {"r²SCAN, whole hole": "0.00 0.00 0.00 0.00 0.00 0.01 0.02 0.08 0.18 0.35 0.60 0.81 0.83 0.83 0.83 0.73 0.74 0.83 0.82 0.79 0.84 0.78 0.70 0.68 0.62 0.54 0.53 0.58 0.55 0.50 0.48 0.45 0.40 0.39 0.40 0.40 0.38 0.39 0.39 0.38 0.40"}, "peaks_in_eV_(and_Mb)": {"r²SCAN, whole hole": "534.7 (0.84), 536.7 (0.84), 538.0 (0.84), 541.6 (0.58)", "r²SCAN, half a hole": "534.6 (0.83), 536.3 (0.92), 537.8 (1.00), 541.3 (0.75)", "LAK, whole hole": "534.6 (0.84), 536.6 (0.80), 538.0 (0.80), 541.6 (0.56)"}, "edge_eV": {"r²SCAN, whole hole": 532.23, "r²SCAN, half a hole": 532.08, "LAK, whole hole": 532.15}, "mean_energy_eV": {"r²SCAN, whole hole": 539.0, "r²SCAN, half a hole": 539.27, "LAK, whole hole": 538.96}}, {"O": "atom 114", "neighbours_(and_how_many_O_each_metal_has)": "Ga at 1.83 Å (4 O), Zn at 1.92 Å (4 O), Zn at 1.98 Å (4 O)", "initial-state_shift_in_r²SCAN_eV": -0.12, "cross-section_in_Mb_at_every_0.5_eV_from_528_eV": {"r²SCAN, whole hole": "0.00 0.00 0.00 0.00 0.00 0.01 0.03 0.07 0.17 0.32 0.48 0.71 1.10 1.31 1.12 0.89 0.81 0.86 0.92 0.84 0.72 0.69 0.64 0.57 0.54 0.54 0.52 0.44 0.37 0.32 0.30 0.31 0.32 0.31 0.32 0.33 0.30 0.29 0.35 0.42 0.42"}, "peaks_in_eV_(and_Mb)": {"r²SCAN, whole hole": "534.5 (1.31), 537.0 (0.92)", "r²SCAN, half a hole": "534.5 (1.20), 536.8 (1.11)", "LAK, whole hole": "534.4 (1.29), 536.9 (0.89)"}, "edge_eV": {"r²SCAN, whole hole": 532.29, "r²SCAN, half a hole": 532.28, "LAK, whole hole": 532.24}, "mean_energy_eV": {"r²SCAN, whole hole": 538.46, "r²SCAN, half a hole": 538.77, "LAK, whole hole": 538.41}}, {"O": "atom 145", "neighbours_(and_how_many_O_each_metal_has)": "Ga at 1.91 Å (4 O), Ga at 1.91 Å (4 O), Zn at 2.08 Å (4 O), In at 2.31 Å (5 O)", "initial-state_shift_in_r²SCAN_eV": 0.76, "cross-section_in_Mb_at_every_0.5_eV_from_528_eV": {"r²SCAN, whole hole": "0.00 0.00 0.00 0.00 0.00 0.00 0.00 0.01 0.04 0.12 0.30 0.62 0.89 0.96 1.09 1.34 1.31 1.20 1.22 1.10 0.89 0.76 0.65 0.55 0.44 0.37 0.36 0.34 0.35 0.37 0.35 0.32 0.30 0.30 0.30 0.29 0.30 0.31 0.29 0.28 0.30"}, "peaks_in_eV_(and_Mb)": {"r²SCAN, whole hole": "535.7 (1.37)", "r²SCAN, half a hole": "537.0 (1.64)", "LAK, whole hole": "535.7 (1.35)"}, "edge_eV": {"r²SCAN, whole hole": 532.89, "r²SCAN, half a hole": 532.75, "LAK, whole hole": 532.85}, "mean_energy_eV": {"r²SCAN, whole hole": 538.41, "r²SCAN, half a hole": 538.75, "LAK, whole hole": 538.4}}], "mean_spectrum_of_those_atoms": {"cross-section_in_Mb_at_every_0.5_eV_from_528_eV": {"r²SCAN, whole hole": "0.00 0.00 0.00 0.00 0.00 0.01 0.04 0.10 0.21 0.37 0.58 0.82 1.00 1.06 1.01 0.93 0.87 0.86 0.85 0.79 0.71 0.66 0.61 0.54 0.48 0.45 0.44 0.43 0.42 0.43 0.42 0.40 0.37 0.35 0.34 0.33 0.34 0.34 0.35 0.36 0.38", "r²SCAN, half a hole": "0.00 0.00 0.00 0.00 0.01 0.03 0.08 0.15 0.25 0.38 0.54 0.70 0.88 1.00 1.01 1.00 1.02 1.09 1.09 1.00 0.92 0.85 0.78 0.70 0.63 0.59 0.57 0.55 0.54 0.54 0.52 0.48 0.44 0.41 0.39 0.39 0.39 0.39 0.40 0.41 0.43", "LAK, whole hole": "0.00 0.00 0.00 0.00 0.00 0.02 0.05 0.11 0.22 0.39 0.61 0.84 1.00 1.04 0.98 0.89 0.83 0.82 0.81 0.74 0.67 0.63 0.59 0.52 0.47 0.44 0.43 0.42 0.40 0.41 0.41 0.39 0.36 0.34 0.33 0.33 0.33 0.34 0.34 0.36 0.37"}, "peaks_in_eV_(and_Mb)": {"r²SCAN, whole hole": "534.5 (1.06)", "r²SCAN, half a hole": "536.7 (1.11)", "LAK, whole hole": "534.4 (1.04)"}, "edge_eV": {"r²SCAN, whole hole": 532.14, "r²SCAN, half a hole": 532.0, "LAK, whole hole": 532.09}, "mean_energy_eV": {"r²SCAN, whole hole": 538.53, "r²SCAN, half a hole": 538.78, "LAK, whole hole": 538.49}}, "run_times": ["r²SCAN ground state, with core levels and field gradients, in VASP (156 atoms): 633 s on 16 vCPUs (AMD EPYC).", "r²SCAN single point with a core hole, and its absorption at that density, in VASP, 8 runs (156 atoms): 1,155 to 2,312 s each on 16 vCPUs (AMD EPYC, Intel Xeon).", "r²SCAN single point with half a core hole, and its absorption at that density, in VASP, 8 runs (156 atoms): 1,066 to 2,054 s each on 16 vCPUs (AMD EPYC, Intel Xeon).", "LAK single point with a core hole, and its absorption at that density, in VASP, 8 runs (156 atoms): 1,056 to 2,116 s each on 16 vCPUs (AMD EPYC, Intel Xeon).", "LAK ground state, with core levels and field gradients, in VASP (156 atoms): 452 s on 16 vCPUs (Intel Xeon)."]}